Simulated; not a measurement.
{"formula": "Ag2In2Te3S", "space_group": "C2", "property": "Raman spectrum", "method": {"name": "harmonic modes at Γ, from force constants by displacements in r²SCAN+rVV10, and Born charges and Raman tensors by perturbation theory in r²SCAN, with Placzek's formula for a powder's areas at 532 nm and 300 K, off resonance", "program": "The DFT code, with our own scripts for the modes, their symmetries and their areas", "known_error": "In our tests on 40 insulators, half of 110 measured Raman lines were met within 1.4%, and nine in ten within 7%."}, "notes": ["Strongest means of largest area. Widths aren't calculated, and a narrow line may stand taller.", "Stability away from Γ wasn't calculated.", "The values leave out spin–orbit coupling.", "The remaining notes are on the crystal's structure and ground state.", "r²SCAN+rVV10 puts Cu's and Ag's filled d levels too high, so such a compound's gap is typically 0.6 to 1.1 eV too narrow, and can close.", "With spin–orbit coupling a gap in r²SCAN+rVV10 is usually too narrow, so it needn't be nearer the real one than the gap without."], "caution": "Some of these results are doubtful; see the notes after them.", "structure": {"cell": {"a": 13.755, "b": 6.363, "c": 6.275, "beta": 116.11}, "sites": [["Ag", "4c", 0.1116, 0, 0.8259], ["In", "4c", 0.1214, 0.4683, 0.3818], ["Te", "2a", 0, 0.7342, 0], ["Te", "4c", 0.2482, 0.2222, 0.2358], ["S", "2b", 0, 0.2517, 0.5]], "relaxed_in": "r²SCAN+rVV10", "starting_structure": "a calculated one, made by putting other elements into a structure from the Materials Project or the Crystallography Open Database and relaxing it with the learned potential PET-OMat"}, "values": {"lines_allowed_by_symmetry": 21, "strongest_line_cm-1": null, "strongest_line_percent_of_area": null, "strongest_line_efficiency_1e-9_per_cm_per_sr": null, "total_efficiency_1e-9_per_cm_per_sr": null, "lines": [{"frequency_cm-1": 24, "symmetry": "A", "area_percent_of_strongest": null, "kinetic_energy_and_motion": "Ag 61%, Te 28%"}, {"frequency_cm-1": 56, "symmetry": "A", "area_percent_of_strongest": null, "kinetic_energy_and_motion": "In 34%, Te 34%, Ag 29%"}, {"frequency_cm-1": 122, "symmetry": "B", "area_percent_of_strongest": null, "kinetic_energy_and_motion": "Te 62%, Ag 33%"}, {"frequency_cm-1": 123, "symmetry": "A", "area_percent_of_strongest": null, "kinetic_energy_and_motion": "Te 44%, Ag 37%, In 19%"}, {"frequency_cm-1": 130, "symmetry": "B", "area_percent_of_strongest": null, "kinetic_energy_and_motion": "Te 76%, Ag 21%"}, {"frequency_cm-1": 130, "symmetry": "A", "area_percent_of_strongest": null, "kinetic_energy_and_motion": "Te 60%, Ag 37%"}, {"frequency_cm-1": 145, "symmetry": "A", "area_percent_of_strongest": null, "kinetic_energy_and_motion": "In 44%, Te 44%"}, {"frequency_cm-1": 228, "symmetry": "B", "area_percent_of_strongest": null, "kinetic_energy_and_motion": "S 87%; stretches Ag–S"}, {"frequency_cm-1": 271, "symmetry": "A", "area_percent_of_strongest": null, "kinetic_energy_and_motion": "S 85%; stretches Ag–S and In–S"}, {"frequency_cm-1": 291, "symmetry": "B", "area_percent_of_strongest": null, "kinetic_energy_and_motion": "S 88%; stretches In–S"}], "other_lines_cm-1": [30, 45, 50, 56, 97, 103, 147, 165, 168, 173, 173], "optical_modes_by_where_symmetry_allows_them": {"Raman and infrared": "10A + 11B"}, "mean_electronic_permittivity": 9.05}, "ground_state": {"method": "r²SCAN+rVV10", "program": "dft", "energy_above_hull_meV_per_atom": 22, "magnetic_order": "none"}, "notes_on_the_results": {"notes": ["Of the 21 lines, 10 are described in full.", "In r²SCAN+rVV10 the least direct gap is only 0.60 eV, which is too small for us to rely on a response of third order. So the lines' areas are unsettled, and nothing that rests on them counts as a value.", "Its lines under 50 cm⁻¹ aren't counted among the strongest, in the shares or in the efficiencies. They lie close to the laser's own line, and their areas go nearly as the inverse square of an unsure frequency. As calculated, and in percent of the strongest line above 50 cm⁻¹, those areas are 1 at 24, 12 at 30, 6 at 45 and 1 at 50 cm⁻¹.", "By the unsettled areas, the line of largest area above 50 cm⁻¹, at 145 cm⁻¹ and of symmetry A, has an efficiency of 14241 × 10⁻⁹ per cm and steradian, and 44% of the area of all the transverse lines above 50 cm⁻¹. Together, they have 32241 in the same unit.", "With a least direct gap of only 0.60 eV in r²SCAN+rVV10, the Raman strengths are rough, and in our test a gap of 1.2 eV gave ZnO the wrong strongest line. They grow fast as a gap narrows, so any error in the gap shows in them, and a laser of 2.33 eV that is near the real gap, or above it, gives other strengths, by resonance.", "Polar modes are given at their transverse frequencies, with only the Raman area that is scattered near those. Their longitudinal and oblique waves scatter at other frequencies, up to 310 cm⁻¹, and are left out of the lines, the total and the shares."]}, "run_times": {"this_property": ["r²SCAN+rVV10 finite-difference Γ-point phonons with their ground state (8 atoms, 147 k-points): 12 min on 16 vCPUs (Intel Xeon).", "r²SCAN DFPT permittivity and Born charges with their ground state (8 atoms, 147 k-points, 5,600-point k-mesh for the field's response in a reduced basis): 20 min on 32 vCPUs (AMD EPYC).", "r²SCAN DFPT Raman tensors and χ⁽²⁾ with their ground state (8 atoms, 4×4×4 k-mesh, 10×10×10 k-mesh for the field's response in a reduced basis): 2.0 h on 16 vCPUs (AMD EPYC).", "Together these used 45 vCPU-hours."]}}